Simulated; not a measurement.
{"material": "amorphous Al₄₉Y₄₂Si₉ oxide", "family": "silicate, aluminate and oxynitride glasses", "design": {"Al": 49, "Mg": 0, "Sr": 0, "La": 0, "Y": 42, "Sc": 0, "Ta": 0, "Ti": 0, "nitrogen": 0}, "nominal_atomic_percent": {"Al": 19.25, "Y": 16.5, "Si": 3.54, "O": 60.71}, "method": "A learned potential (a NEP fitted to r²SCAN) cooled 16 melts of about 401 atoms from 3374 K at 7 K/ps in LAMMPS. Anions were kept from pairing in the melts, and any percentage of N in the name is of the anions. The densities and neighbours are the potential's, at 300 K, over the 16 that stayed amorphous. The mean coordination counts the anions around a cation, which lie within 2.4 Å of Al, 2.1 Å of Si and 3 Å of Y. The neighbours are counted in the same way. The rest are means over small cells, which the potential quenched faster. r²SCAN in the DFT code relaxed the atoms without spin, in a cell whose volume the potential had set, and HSE06 was run on the result. A gap lies between a cell's highest filled and lowest empty levels at Γ, so tail and defect states count. The formation energy is from the elements' crystals and O₂ and N₂ molecules, with no correction. The quench is many orders of magnitude faster than any real melt's, and the glass has no hydrogen or pores, so a deposited film may be denser or lighter. This composition may crystallise or unmix when it is really melted.", "check_against_measurements": {"summary": "This method's density was compared with 56 measurements on bulk silicate, aluminate and oxynitride glasses, of which 23 were new after the potential's last refit. It was 4% low on average and 11% low at worst, in the only glass with Ta, and a change between two glasses was off by 3.7% (root mean square). Only one glass had Ti, and every one with nitrogen also had Mg, Sr, Sc, Y or La. The number density is the same quantity over the known mean mass, so it has the same errors. No deposited film was compared, and nor was any gap, formation energy or coordination number.", "properties": {"density": {"bar": "met", "least_change_taken_as_resolved": "8%"}, "number density": {"bar": "met", "least_change_taken_as_resolved": "8%"}}}, "density_g_per_cm3": {"mean": 3.944, "standard_error": 0.009}, "atoms_per_nm3": {"mean": 77.684, "standard_error": 0.182}, "mean_coordination": {"mean": 5.228, "standard_error": 0.013}, "formation_energy_ev_per_atom": {"mean": -3.403, "standard_error": 0.004}, "r2scan_gap_ev": {"mean": 4.28, "standard_error": 0.045}, "hse06_gap_ev": {"mean": 5.298, "standard_error": 0.042}, "each_glass_density_g_per_cm3": [3.853, 3.939, 3.951, 3.98, 3.991, 3.938, 3.924, 3.978, 3.961, 3.936, 3.889, 3.977, 3.969, 3.896, 3.957, 3.966], "neighbours": {"Al": {"O": {"number": 4.279, "distance_angstrom": 1.803}}, "Si": {"O": {"number": 4.018, "distance_angstrom": 1.637}}, "Y": {"O": {"number": 6.596, "distance_angstrom": 2.37}}}, "small_cells": {"asked": 6, "relaxed": 6, "with_hse06": 6, "whose_relaxation_ended_early": 0, "with_crystalline_order": 0}, "run_times": ["a learned potential's quench at 7 K/ps in LAMMPS, 4 melts to a run, 4 runs (400 to 402 atoms): 2,863 to 3,077 s each on 4 vCPUs (AMD EPYC).", "a learned potential's quench of 6 small cells in LAMMPS (79 atoms): 157 s on 4 vCPUs (Intel Xeon).", "r²SCAN relaxation, 6 runs (79 to 81 atoms): 23 to 53 s each on 16 vCPUs (AMD EPYC, Intel Xeon).", "r²SCAN single point, 6 runs (79 to 81 atoms): 6 to 10 s each on 16 vCPUs (AMD EPYC, Intel Xeon).", "HSE06 single point, 6 runs (79 to 81 atoms): 14 to 29 s each on 16 vCPUs (AMD EPYC, Intel Xeon)."]}